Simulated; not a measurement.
{"formula": "Ca4AcO(BO3)3", "space_group": "Cm", "property": "electric field gradients and quadrupole couplings", "method": {"name": "r²SCAN", "program": "dft", "known_error": "In our tests on 74 crystals, 83 quadrupole couplings of various elements lay typically 10% from the measured ones, and within 25% four times in five, though small ones can be far off."}, "notes": ["The gradients are for atoms at rest. Vzz is the tensor's principal value of largest size. A coupling is the size of eQVzz/h, for the isotope's tabulated quadrupole moment Q (Stone, IAEA, INDC(NDS)-0833, 2021). A site's number counts its element's sites in the structure's order.", "We haven't compared a gradient at Ac with measurement, so the known error doesn't cover it.", "The values leave out spin–orbit coupling.", "The remaining notes are on the crystal's structure and ground state.", "The gap in r²SCAN is typically 20 to 30% too narrow, by our tests."], "caution": "Some of these results are doubtful; see the notes after them.", "values": {"sites": {"Ca1": {"Vzz_1e21_V_per_m2": 3.46, "asymmetry": 0.84, "isotope": "43Ca", "quadrupole_coupling_size_MHz": 3.42, "highest_NQR_line_MHz": 0.677}, "Ca2": {"Vzz_1e21_V_per_m2": 2.11, "asymmetry": 0.92, "isotope": "43Ca", "quadrupole_coupling_size_MHz": 2.08, "highest_NQR_line_MHz": 0.405}, "Ac": {"Vzz_1e21_V_per_m2": 22.0, "asymmetry": 0.47}, "B1": {"Vzz_1e21_V_per_m2": 2.73, "asymmetry": 0.06, "Vzz_axis": "along c", "isotope": "11B", "quadrupole_coupling_size_MHz": 2.68, "highest_NQR_line_MHz": 1.34}, "B2": {"Vzz_1e21_V_per_m2": 2.7, "asymmetry": 0.07, "Vzz_axis": "at 89° to its shortest bond (to O)", "isotope": "11B", "quadrupole_coupling_size_MHz": 2.65, "highest_NQR_line_MHz": 1.33}, "O1": {"Vzz_1e21_V_per_m2": -1.71, "asymmetry": 0.36, "isotope": "17O", "quadrupole_coupling_size_MHz": 1.06, "highest_NQR_line_MHz": 0.31}, "O2": {"Vzz_1e21_V_per_m2": 4.85, "asymmetry": 0.81, "isotope": "17O", "quadrupole_coupling_size_MHz": 3.0, "highest_NQR_line_MHz": 0.82}, "O3": {"Vzz_1e21_V_per_m2": -5.87, "asymmetry": 0.55, "isotope": "17O", "quadrupole_coupling_size_MHz": 3.63, "highest_NQR_line_MHz": 1.04}, "O4": {"Vzz_1e21_V_per_m2": -5.73, "asymmetry": 0.59, "isotope": "17O", "quadrupole_coupling_size_MHz": 3.55, "highest_NQR_line_MHz": 1.0}, "O5": {"Vzz_1e21_V_per_m2": -6.2, "asymmetry": 0.58, "isotope": "17O", "quadrupole_coupling_size_MHz": 3.84, "highest_NQR_line_MHz": 1.09}, "O6": {"Vzz_1e21_V_per_m2": -5.78, "asymmetry": 0.74, "isotope": "17O", "quadrupole_coupling_size_MHz": 3.58, "highest_NQR_line_MHz": 0.989}}}, "structure": {"cell": {"a": 8.229, "b": 16.082, "c": 3.671, "beta": 101.29}, "sites": [["Ca", "4b", 0, 0.1152, 0], ["Ca", "4b", 0.1326, 0.3196, 0.3424], ["Ac", "2a", 0.3515, 0, 0.6611], ["B", "2a", 0.7469, 0, 0.3784], ["B", "4b", 0.3139, 0.1973, 0.7586], ["O", "2a", 0.1624, 0, 0.0748], ["O", "2a", 0.5757, 0, 0.2784], ["O", "4b", 0.165, 0.1679, 0.5586], ["O", "4b", 0.3176, 0.2722, 0.9404], ["O", "4b", 0.3299, 0.4251, 0.4276], ["O", "4b", 0.4582, 0.152, 0.7697]], "relaxed_in": "r²SCAN", "starting_structure": "a guess, made by putting other elements into another crystal's structure, and relaxing or resizing it with learned potentials"}, "ground_state": {"method": "r²SCAN", "program": "dft", "energy_above_hull_meV_per_atom": 22, "magnetic_order": "none"}, "notes_on_the_results": {"notes": ["By Löwdin's projections, B1's p orbital along the axis of Vzz holds 0.55 electrons, and the two across it 0.65 each on average; B2's p orbital along the axis of Vzz holds 0.56 electrons, and the two across it 0.65 each on average. These counts move charge from anions to cations, so they compare only between sites with like neighbours, and to about 0.03 electron. In our tests an imbalance of under 0.2 electron followed the gradient poorly.", "Where the asymmetry is near 1, Vzz's sign and axis say little."]}, "run_times": {"this_property": ["r²SCAN single point with electric field gradients (18 atoms, 180 k-points): 12 s on 16 vCPUs (AMD EPYC).", "r²SCAN single point (18 atoms, 180 k-points): 29 s on 16 vCPUs (Intel Xeon).", "Together these used 11 vCPU-minutes."]}}